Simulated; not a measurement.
{"formula": "Sr2Ca17", "space_group": "R-3m", "property": "orbital make-up of the electronic states", "method": {"name": "r²SCAN, with Löwdin's projections of the states", "program": "our DFT code", "known_error": "In our tests on 61 crystals, our DFT code and VASP agreed within 0.05 eV on a centre and 1 point on a share nine times in ten, but another choice of orbitals often changes a share by 10 to 60% of itself, and typically moves a centre by 0.1 eV, or by 0.3 for an early metal's d and 0.7 for a metal's p."}, "notes": ["Our DFT code projects the states on free atoms' orbitals, made orthogonal by Löwdin's method, and our own script averages over energy, so counts and shares are approximate."], "caution": "The crystal's structure or ground state is in some doubt; see the notes after the results.", "structure": {"cell": {"a": 12.752, "c": 19.174}, "sites": [["Sr", "6c", 0, 0, 0.3261], ["Ca", "6c", 0, 0, 0.0964], ["Ca", "9d", 0.5, 0, 0.5], ["Ca", "18f", 0.301, 0, 0], ["Ca", "18h", 0.1647, 0.8353, 0.4848]], "relaxed_in": "r²SCAN", "starting_structure": "a calculated one from the Alexandria database"}, "values": {"shares_at_the_fermi_level_percent": null}, "ground_state": {"method": "r²SCAN", "program": "our DFT code", "energy_above_hull_meV_per_atom": 99, "magnetic_order": "ferromagnetic", "kind_of_order_is_decided_in_this_method": false}, "notes_on_the_results": {"notes": ["This analysis names no shell of its elements.", "A run for this analysis departs from the ground state's: a moment differs by 0.82 μB. So one of the two isn't converged, or they are in different states. For that reason its figures, which follow, don't count as the crystal's values. States at the Fermi level, per eV and per atom of each element: Sr 4d 0.577 and Ca 3d 0.800. So the states there are 5% Sr 4d, 62% Ca 3d and 32% in other orbitals. The d shells of Sr and Ca are wide enough to take in part of their neighbours' states, so their shares can be too high. All the states, of both spins, per eV and atom: 1.145 at the Fermi level. Below it they average 0.999 over 0.3 eV and 0.784 over 1.5 eV, and above it 1.433 and 1.719. Within 1.5 eV of the Fermi level, and averaged over about 0.1 eV, that density is highest (2.00) at +1.10 eV. It is lowest (0.54) at −1.45 eV.", "The remaining notes are on the crystal's structure and ground state.", "Another structure of this formula, one built by analogy in space group P6_3/mmc, lies 18 meV per atom below the crystal.", "The magnetic order is undecided, since no order with opposed spins was tried. DFT often gives a metal weak moments that the real one lacks, so this one's may not be real."]}, "run_times": {"this_property": ["Our DFT code, r²SCAN single point with density of states, 2 runs (19 atoms, 4×4×4 k-mesh, 7×7×7 k-mesh for the density of states, spin-polarised): 4.0 to 5.3 min each on 16 vCPUs (Intel Xeon).", "Our DFT code, r²SCAN single point with density of states, 2 runs (19 atoms, 6×6×6 k-mesh, 7×7×7 k-mesh for the density of states, spin-polarised): 3.3 to 7.8 min each on 32 vCPUs (Intel Xeon).", "Together these used 8.4 vCPU-hours."]}}